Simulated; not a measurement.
{"formula": "Y6PtP2Se3", "space_group": "C2/m", "property": "electric field gradients and quadrupole couplings", "method": {"name": "r²SCAN", "program": "dft", "known_error": "In our tests on 74 crystals, 83 quadrupole couplings of various elements lay typically 10% from the measured ones, and within 25% four times in five, though small ones can be far off."}, "notes": ["The gradients are for atoms at rest. Vzz is the tensor's principal value of largest size. A site's number counts its element's sites in the structure's order.", "Spin–orbit coupling is left out, which can move the gradients at and beside Pt. In our tests it moved some heavy elements' by next to nothing, and Bi's in Bi₂Se₃ by over half."], "caution": "Some of these results are doubtful; see the notes after them.", "values": {"sites": {"Y1": {"Vzz_1e21_V_per_m2": -2.59, "asymmetry": 0.05}, "Y2": {"Vzz_1e21_V_per_m2": 0.57, "asymmetry": 0.6}, "Y3": {"Vzz_1e21_V_per_m2": -1.11, "asymmetry": 0.79}, "Pt": {"Vzz_1e21_V_per_m2": null}, "P": {"Vzz_1e21_V_per_m2": 0.52, "asymmetry": 0.14, "Vzz_axis": "at 59° to its shortest bond (to Y)"}, "Se1": {"Vzz_1e21_V_per_m2": null}, "Se2": {"Vzz_1e21_V_per_m2": 1.11, "asymmetry": 0.96}}}, "structure": {"cell": {"a": 17.864, "b": 4.022, "c": 8.199, "beta": 103.8}, "sites": [["Y", "4i", 0.165, 0, 0.0953], ["Y", "4i", 0.1715, 0, 0.5717], ["Y", "4i", 0.4957, 0, 0.7613], ["Pt", "2a", 0, 0, 0], ["P", "4i", 0.3323, 0, 0.6646], ["Se", "2c", 0, 0, 0.5], ["Se", "4i", 0.3316, 0, 0.1688]], "relaxed_in": "r²SCAN", "starting_structure": "a calculated one from the Alexandria database"}, "ground_state": {"method": "r²SCAN", "program": "dft", "energy_above_hull_meV_per_atom": 37, "magnetic_order": "none"}, "notes_on_the_results": {"notes": ["In 10²¹ V/m², Vzz comes out as −27.4 (asymmetry 0.17) at Pt. That isn't given as a value, since it's what is left of large parts that cancel, on which our codes have disagreed.", "In 10²¹ V/m², Vzz comes out as +1.05 (asymmetry 0.25) at Se1. That isn't given as a value, since it changes much with the k-points.", "By Löwdin's projections, P's p orbital along the axis of Vzz holds 1.37 electrons, and the two across it 1.36 each on average. These counts move charge from anions to cations, so they compare only between sites with like neighbours, and to about 0.03 electron. In our tests an imbalance of under 0.2 electron followed the gradient poorly.", "At Y1, Y2, Y3 and Se2, a coarser mesh of k-points may change the gradient by up to a quarter, or by 0.04 × 10²¹ V/m² where it is small.", "Where the asymmetry is near 1, Vzz's sign and axis say little."]}, "run_times": {"this_property": ["r²SCAN single point with electric field gradients, 2 runs (12 atoms): 13 s (288 k-points) and 23 s (756 k-points) on 16 vCPUs (AMD EPYC).", "r²SCAN single point (12 atoms, 288 k-points): 16 s on 16 vCPUs (AMD EPYC).", "Together these used 14 vCPU-minutes."]}}